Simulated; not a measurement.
{"formula": "Sr2CaMoO6", "space_group": "P2_1/c", "property": "point defect", "of": {"defect": "La on Ca's site"}, "method": {"name": "r²SCAN supercell at one k-point, searched from several starting structures in PBEsol, corrected for its size, and set against HSE06's band edges", "program": "VASP 6.6.1, with our DFT code for the band edges and the permittivity, and pydefect 0.10.1 for the correction", "known_error": "Twenty donors' levels were 0.15 eV from measured ones on average, but the seven deeper than 0.1 eV were 0.4 off and the worst 1.4; formation energies were 0.5 eV off for Schottky and Frenkel pairs, nearly all in halides, and a like calculation of neutral oxygen vacancies was 0.8 eV off."}, "notes": ["Charges from +2 to −1 were calculated, in a supercell of 80 atoms whose images lie 11.5 Å apart. There, at one mean-value k-point, away from Γ, VASP relaxed twelve defect structures with PBEsol, and then, with r²SCAN, the best at each charge that the defect held. A relaxation stops, often at its first step in the second functional, once it is predicted to gain under 4 meV more in the first or 8 meV in the second, and that gain is counted. One that runs out of steps may have up to 50 meV left. The size correction (after Kumagai and Oba) uses a static permittivity of 21 to 25 by axis.", "The remaining notes are on the crystal's structure and ground state.", "The gap in r²SCAN is typically 20 to 30% too narrow, by our tests."], "caution": "Some of these results are doubtful; see the notes after them.", "values": {"host_band_gap_eV": 3.78, "stable_charges": [2, 1, 0], "further_charges_may_be_stable": true, "transition_levels": [{"charges": "+2/+1", "above_valence_band_eV": 0.82, "below_conduction_band_eV": 2.97}, {"charges": "+1/0", "above_valence_band_eV": 3.25, "below_conduction_band_eV": 0.53, "kind": "electron localised at the defect"}], "formation_energy_with_fermi_level_at_valence_band_top_eV": {"+2": -3.75, "+1": -2.93, "0": 0.32}, "formation_energy_with_fermi_level_in_mid_gap_eV": -1.04, "growth_for_these_energies": {"favours_the_defect": "most", "chemical_potentials_from_elements_at_0_K_eV": {"La": -4.04, "Ca": -3.21}, "in_equilibrium_with": ["solid Sr₃MoO₆ (structure by analogy)", "solid SrMoO₄ from the Materials Project", "solid La₂O₃ from the Materials Project", "solid Sr₄Mo₃O₁₀ (structure by analogy)"]}, "unpaired_electrons": {"+2": 1, "+1": 0, "0": 1}, "capture_of_a_carrier": {"charge_before": 2, "captures": "electron", "zero_phonon_line_eV": 2.97, "relaxation_energy_eV": 1.26, "mean_phonon_energy_meV": 53, "huang_rhys_factor": 23.7, "classical_barrier_to_nonradiative_capture_eV": 0.58, "emission_peak_if_radiative_eV": 1.71, "emission_width_at_300_K_eV": 0.69}}, "structure": {"cell": {"a": 5.749, "b": 5.871, "c": 9.979, "beta": 124.98}, "sites": [["Sr", "4e", 0.2583, 0.044, 0.7486], ["Ca", "2a", 0, 0, 0], ["Mo", "2d", 0.5, 0, 0.5], ["O", "4e", 0.191, 0.0268, 0.2733], ["O", "4e", 0.2714, 0.687, 0.04], ["O", "4e", 0.3644, 0.2322, 0.0475]], "relaxed_in": "r²SCAN", "starting_structure": "a measured one from the Crystallography Open Database"}, "ground_state": {"method": "r²SCAN", "program": "our DFT code", "energy_above_hull_meV_per_atom": 0, "magnetic_order": "none"}, "notes_on_the_results": {"notes": ["Aligned by the mean electrostatic potential, HSE06's valence-band top lies 0.74 eV below r²SCAN's, and its conduction-band bottom 0.27 eV above r²SCAN's, whose gap is 2.78 eV with the supercell's settings. Unless it is said below, a deep level stays put while those edges move, so its depth changes by that edge's shift.", "At the level (+1/0) the electron is localised on a single Mo (one with 6 O neighbours). Its energy is taken from the orbital that it fills, in the distorted cell with that orbital empty, since r²SCAN would spread it out, and moves with the conduction-band bottom from r²SCAN to HSE06. It isn't known whether the defect can turn negative, since no starting structure put a second electron into the first one's distortion.", "At a charge of +1, it has 6 O at 2.35 Å, where Ca had 6 O at 2.30 Å. At a charge of +2, with one unpaired electron and 84% of the atoms' spin on two O, it has 6 O at 2.30 to 2.43 Å, where Ca had 6 O at 2.30 Å. At a charge of 0 the defect has the localised electron. 70% of its orbital is on one Mo. The Mo's 6 bonds to O, of 1.90 to 1.95 Å, lengthen by between 0.01 and 0.08 Å.", "At a charge of +2 the defect can capture an electron from the conduction-band bottom, which frees 2.97 eV. The atoms then move, by 3.8 amu^½ Å in mass-weighted distance, and give 1.26 eV to phonons, so the emission peaks at 1.71 eV. Of that relaxation, 0.29 eV is the correction for the cell's size, mostly for the ions' polarisation beyond it. The motion and its forces are only those within the cell. By the forces that set off that motion, the phonons' mean energy is 53 meV, and so the Huang–Rhys factor is 24. That makes the band 0.61 eV wide at half its height in the cold, and 0.69 eV at 300 K. The two states' parabolas cross 0.58 eV up, which is the classical barrier to capture without light. Any error in HSE06's gap passes into these energies. Stiff modes rule the phonons' mean energy, so the Huang–Rhys factor is a lower bound. The electron is taken from its band's edge, though by this method it first traps itself in this crystal, by 0.35 eV, which would lower the zero-phonon line by as much. In our tests in GaN, this method's emission peaks were 0.15 to 0.9 eV too low.", "Where La has a partly filled d or f shell, its levels are less sure, since r²SCAN misplaces such a shell. At a charge of −1 the extra electrons spread widely from each of the search's usual starting structures that settled in PBEsol, whose conduction band lies too low. So four distorted starting structures were relaxed again at a k-point where that band lies 0.11 eV higher. None gave a settled structure with those electrons localised in the gap. A DX centre isn't ruled out.", "By this method an electron also traps itself in the perfect crystal, by 0.35 eV, so no more than the rest of its depth binds it to the defect.", "O₂ is taken as no richer than at 1000 K and 1 bar, and all else is at 0 K. With the Fermi level less than 2.93 eV above the valence-band top its energy is below zero, so it would form until it had pushed the Fermi level back.", "By this method, the last hole at a charge of +2 is bound hardly more deeply, if at all, than one that traps itself in the perfect crystal, which gains 0.89 eV with its self-interaction avoided. So it may belong or pass to the host, and that charge may not be stable. Only the nearest neighbours are listed, so longer bonds may be left out. In such a compound of Mo, HSE06's gap may be too wide as well as too narrow, and the levels' depths err with it. The edges' error also passes into the formation energies of charged states, and of those with a shallow or localised carrier."]}, "run_times": {"this_property": ["Our DFT code, r²SCAN single point (20 atoms, 36 k-points): 19 s on 4 vCPUs (AMD EPYC).", "Our DFT code, HSE06 single point with band energies (20 atoms, 36 k-points, bands at 6 k-points): 3.0 min on 16 vCPUs (AMD EPYC).", "Our DFT code, r²SCAN single point with band energies (20 atoms, 64 k-points, bands at 4 k-points): 29 s on 4 vCPUs (AMD EPYC).", "Our DFT code, r²SCAN DFPT Γ-point phonons, permittivity and Born charges with their ground state (20 atoms, 60 k-points, further k-points of its own for the field's response): 63 s on 16 vCPUs (AMD EPYC).", "pydefect, finite-size charge corrections, 18 runs: 2 to 4 s each on 4 vCPUs, summing to 41 s.", "Its runs, timed or not, include those on the perfect crystal, and any on an element, but not those behind its hull of competing phases."]}}